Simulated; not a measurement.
{"formula": "Sc2CoSn2", "space_group": "I4_1/amd", "property": "magnetocrystalline anisotropy and orbital moments", "method": {"name": "r²SCAN with spin–orbit coupling, in the projected form, by second variation, summed by tetrahedra", "program": "dft", "known_error": "On 20 ferromagnetic metals in our tests, given their measured structures and orders, it had the measured easy direction for 16 and the anisotropy constant within a factor of two for 10, but another order can reverse its sign. r²SCAN has no unique form for spins that can tilt. On 60 random magnets with small cells, in the DFT code but with smearing, older PAW data and coarser k-meshes, the spin–orbit part in its multicollinear form, which we trust less, differed from the projected form's by a median of 21%, and had the other sign for 6. In the projected form, second variation came within 10% of self-consistent runs for 56 of the 58 of those that had both."}, "notes": ["The anisotropy is for 0 K, and includes the dipolar energy. We haven't tested the orbital moments against measurements.", "The remaining notes are on the crystal's structure and ground state.", "r²SCAN puts the magnetic metals Cr, Fe and Co too low in energy beside many of their compounds, so one that has been made can seem unstable, most of all where that element is among its competing phases.", "r²SCAN can give a metal moments that are too large, or that the real one lacks, and can choose the wrong order."], "caution": "The crystal's structure or ground state is in some doubt; see the notes after the results.", "values": {"anisotropy_constant_MJ_per_m3": 0.084, "anisotropy_energy_meV_per_magnetic_atom": 0.053, "easy_axis": "c", "direction_is_clear_of_the_k_point_error": true, "spin_magnetisation_T": 0.11, "orbital_moments_μB": {"spins along c": {"Co": 0.038}, "spins along a": {"Co": 0.047}}}, "structure": {"origin_choice": 2, "cell": {"a": 4.393, "c": 20.979}, "sites": [["Sc", "8e", 0, 0.25, 0.0569], ["Co", "4a", 0, 0.75, 0.125], ["Sn", "8e", 0, 0.25, 0.196]], "relaxed_in": "r²SCAN", "starting_structure": "a calculated one from the Alexandria database"}, "ground_state": {"method": "r²SCAN", "program": "dft", "energy_above_hull_meV_per_atom": 69, "magnetic_order": "ferromagnetic"}, "notes_on_the_results": {"notes": ["Spin–orbit coupling is added to the collinear state by second variation. In r²SCAN the spin moments within atomic spheres are Co 1.00 μB.", "The easy axis is c. Spins at right angles to it, along a, cost 0.053 meV per magnetic atom more, so K = 0.084 MJ/m³, to within about 0.009 from the k-points and how they are summed.", "In meV per magnetic atom, the energy along a less that along c is made of +0.042 from spin–orbit coupling in second variation with smearing, +0.011 from removing the smearing and +0.000 from the dipolar fields between the atoms (without a sample's shape). Half the change in each element's spin–orbit energy is Sc +0.003, Co −0.018, Sn +0.056. That splits what two elements cause together equally between them, and would add up to the first part if second order were exact.", "Orbital moments are means over a site's atoms, projected on orthogonalised (Löwdin) atomic orbitals, in second variation, and positive where parallel to the atom's spin.", "The anisotropy field 2|K|/M would be 1.84 T and the hardness 2.83, but no field, magnetic hardness or energy product is given as a value where μ₀M is under 0.2 T.", "The dipolar part is summed over the spin density of the run without spin–orbit coupling. It leaves out each atom's field on itself, taking an atom to be all the points that lie nearest to it.", "In its projected form, r²SCAN sees the spin density only along the direction that is being tested, so a tilt of the spins away from that direction has no exchange field.", "The finest k-mesh has 1,944 points. The directions' energies are summed on it by tetrahedra, which have no smearing but converge more slowly with the k-mesh. The density, the spin and orbital moments and the elements' shares have a Gaussian smearing of 0.1 eV. The PAW data and the cutoff, of 561 eV, are the defaults of the DFT code.", "The remaining notes are on the crystal's structure and ground state.", "Another structure of this formula, one built by analogy with a form of Sc₂CoSi₂, in space group C2/m, lies 10 meV per atom below the crystal."]}, "run_times": {"this_property": ["r²SCAN single point (10 atoms, 243 k-points, spin-polarised): 1.9 min on 4 vCPUs (Intel Xeon).", "NumPy and SciPy, dipolar sum over the spin density: 35 s on 4 vCPUs (Intel Xeon).", "r²SCAN single point with force-theorem magnetic anisotropy, continued from the converged state (10 atoms, 243 k-points, 1,944-point k-mesh for the non-self-consistent bands, spin-polarised): 19 min on 4 vCPUs (Intel Xeon).", "Together these used 87 vCPU-minutes."]}}